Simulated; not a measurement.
{"formula": "Ba4TiSn3Si12O36", "space_group": "P312", "property": "orbital make-up of the electronic states", "method": {"name": "r²SCAN, with Löwdin's projections of the states", "program": "our DFT code", "known_error": "In our tests on 61 crystals, our DFT code and VASP agreed within 0.05 eV on a centre and 1 point on a share nine times in ten, but another choice of orbitals often changes a share by 10 to 60% of itself, and typically moves a centre by 0.1 eV, or by 0.3 for an early metal's d and 0.7 for a metal's p."}, "notes": ["Our DFT code projects the states on free atoms' orbitals, made orthogonal by Löwdin's method, and our own script averages over energy, so counts and shares are approximate.", "A shell's centre is the mean energy of the middle 80% of its filled states, over all its element's atoms, and its marks are the means around their 10% and 90% points. Its count includes its share of the bonds, so a formally empty shell has one too.", "What a shell has below the lowest energy that is counted, as in the 2s bands of N, O and F, is left out, so its count can be short.", "Energies are from the valence-band top, and states are counted down to −12 eV, or −17 for Ba 5p and Sn 5s. A shell may have gaps between its marks, so its centre is a mean and needn't be a level. Weight in a distant band can pull a mark far out, and the centre too.", "The shares of the highest filled and the lowest empty state are means over any states that are degenerate with them. Those within 0.3 eV can differ, since a flatter band nearby can outweigh that state.", "The rest of the states lies in shells that aren't named, such as most elements' outer s, or in no orbital, as between the atoms. Most metals' empty p shells aren't projected on, so their neighbours' counts and shares take in part of that weight.", "The empty d shell of Ba is projected on for the shares, and not for the counts.", "The d shell of Ba is wide enough to take in part of the neighbours' states, so its weight in the filled states can be too high.", "These states are calculated without spin–orbit coupling, which would split Ba 5p and Sn 5p.", "The remaining notes are on the crystal's structure and ground state.", "In a wide-gap oxide of Ti, V, Nb, Ta, Mo or W, the gap in r²SCAN is typically 0 to 15% below the measured edge of absorption, by our tests."], "structure": {"cell": {"a": 6.728, "c": 19.732}, "sites": [["Ba", "1a", 0, 0, 0], ["Ba", "1b", 0, 0, 0.5], ["Ba", "2g", 0, 0, 0.2483], ["Ti", "1c", "1/3", "2/3", 0], ["Sn", "1d", "1/3", "2/3", 0.5], ["Sn", "2h", "1/3", "2/3", 0.2488], ["Si", "6l", 0.4491, 0.0478, 0.1224], ["Si", "6l", 0.4469, 0.0498, 0.6257], ["O", "6l", 0.0848, 0.4112, 0.1914], ["O", "6l", 0.0874, 0.4095, 0.5575], ["O", "6l", 0.088, 0.4088, 0.6937], ["O", "6l", 0.0986, 0.4217, 0.0558], ["O", "6l", 0.4167, 0.1389, 0.3742], ["O", "6l", 0.4156, 0.1412, 0.8788]], "relaxed_in": "r²SCAN", "starting_structure": "a calculated one from the Materials Project"}, "values": {"filled_shells": {"Ba 5p": {"electrons_per_atom": 5.9, "centre_eV": -10.37, "lower_mark_eV": -10.5, "upper_mark_eV": -9.7}, "Ti 3d": {"electrons_per_atom": 1.9, "centre_eV": -3.28, "lower_mark_eV": -5.1, "upper_mark_eV": -1.4}, "Sn 5s": {"electrons_per_atom": 0.6, "centre_eV": -7.12, "lower_mark_eV": -8.4, "upper_mark_eV": -4.8}, "Sn 5p": {"electrons_per_atom": 0.9, "centre_eV": -4.43, "lower_mark_eV": -6.2, "upper_mark_eV": -2.4}, "Si 3p": {"electrons_per_atom": 0.9, "centre_eV": -4.39, "lower_mark_eV": -6.8, "upper_mark_eV": -2.0}, "O 2p": {"electrons_per_atom": 5.2, "centre_eV": -2.62, "lower_mark_eV": -6.2, "upper_mark_eV": -0.6}}, "shares_within_0.3_eV_of_the_valence_band_top_percent": {"O 2p": 98, "the rest": 1}, "shares_within_0.3_eV_of_the_conduction_band_bottom_percent": {"Ti 3d": 82, "O 2p": 13, "Si 3p": 2, "Ba 5d": 1, "the rest": 3}, "shares_of_the_highest_filled_state_percent": {"O 2p": 99, "the rest": 1}, "shares_of_the_lowest_empty_state_percent": {"Ti 3d": 82, "O 2p": 11, "Ba 5d": 2, "Si 3p": 1, "the rest": 4}}, "ground_state": {"method": "r²SCAN", "program": "our DFT code", "energy_above_hull_meV_per_atom": 0, "magnetic_order": "none"}, "notes_on_the_results": {"notes": ["The highest energy at which Ba 5p holds most of the states is −10.25 eV, and the next band begins 1.70 eV above that."]}, "run_times": {"this_property": ["Our DFT code, r²SCAN single point with density of states, 2 runs (56 atoms, 75 k-points, 300-point k-mesh for the density of states): 2.7 to 3.0 min each on 16 vCPUs (AMD EPYC).", "Of these, the runs added for the analysis of the shells (methods run: r²SCAN) used 43 vCPU-minutes.", "Of these, the runs added for the analysis of the band edges (methods run: r²SCAN) used 47 vCPU-minutes.", "A calculation may also rest on runs that weren't added for it."]}}